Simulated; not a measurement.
{"formula": "RbBrCl6", "space_group": "C2/m", "property": "electric field gradients and quadrupole couplings", "method": {"name": "r²SCAN+rVV10", "program": "dft", "known_error": "In our tests on 74 crystals, 83 quadrupole couplings of various elements lay typically 10% from the measured ones, and within 25% four times in five, though small ones can be far off."}, "notes": ["The gradients are for atoms at rest. Vzz is the tensor's principal value of largest size. A coupling is the size of eQVzz/h, for the isotope's tabulated quadrupole moment Q (Stone, IAEA, INDC(NDS)-0833, 2021). A site's number counts its element's sites in the structure's order.", "The remaining notes are on the crystal's structure and ground state.", "The gap of a halide in r²SCAN+rVV10 is typically 25 to 35% too narrow, by our tests."], "caution": "Some of these results are doubtful; see the notes after them.", "structure": {"cell": {"a": 7.978, "b": 11.219, "c": 5.718, "beta": 105.96}, "sites": [["Rb", "2a", 0, 0, 0], ["Br", "2d", 0, 0.5, 0.5], ["Cl", "4i", 0.2189, 0, 0.5764], ["Cl", "8j", 0.1767, 0.3019, 0.8638]], "relaxed_in": "r²SCAN+rVV10", "starting_structure": "a calculated one from the Alexandria database"}, "values": {"sites": {"Rb": {"Vzz_1e21_V_per_m2": 3.79, "asymmetry": 0.94, "isotope": "87Rb", "quadrupole_coupling_size_MHz": 12.2, "highest_NQR_line_MHz": 6.95}, "Br": {"Vzz_1e21_V_per_m2": 103, "asymmetry": 0.06, "isotope": "79Br", "quadrupole_coupling_size_MHz": 768, "highest_NQR_line_MHz": 384}, "Cl1": {"Vzz_1e21_V_per_m2": 27.2, "asymmetry": 0.09, "Vzz_axis": "towards a neighbouring Br", "isotope": "35Cl", "quadrupole_coupling_size_MHz": 53.8, "highest_NQR_line_MHz": 26.9}, "Cl2": {"Vzz_1e21_V_per_m2": 53.8, "asymmetry": 0.07, "Vzz_axis": "towards a neighbouring Cl", "isotope": "35Cl", "quadrupole_coupling_size_MHz": 106, "highest_NQR_line_MHz": 53.1}}}, "ground_state": {"method": "r²SCAN+rVV10", "program": "dft", "energy_above_hull_meV_per_atom": 40, "magnetic_order": "none"}, "notes_on_the_results": {"notes": ["By Löwdin's projections, Cl1's p orbital along the axis of Vzz holds 1.48 electrons, and the two across it 1.98 each on average; Cl2's p orbital along the axis of Vzz holds 1.09 electrons, and the two across it 1.98 each on average. These counts move charge from anions to cations, so they compare only between sites with like neighbours, and to about 0.03 electron. In our tests such counts followed large changes of a gradient, but not always those of about 10%.", "Where the asymmetry is near 1, Vzz's sign and axis say little."]}, "run_times": {"this_property": ["r²SCAN+rVV10 single point with electric field gradients (8 atoms, 160 k-points): 24 s on 4 vCPUs (Intel Xeon).", "r²SCAN+rVV10 single point (8 atoms, 160 k-points): 26 s on 4 vCPUs (Intel Xeon).", "Together these used 3.3 vCPU-minutes."]}}